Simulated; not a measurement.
{"formula": "Pd", "space_group": "Fm-3m", "property": "sound speeds, the Debye temperature, and rough estimates of the thermal conductivity", "method": {"name": "Christoffel's equation for sound, starting from the crystal as relaxed in revPBE", "program": "dft", "run_in": "revPBE", "by_quantity": ["Debye temperature, longitudinal speed of sound, transverse speed of sound: revPBE, from the elastic constants"], "in_general": "The elastic constants, from strained cells in the ground state's own method, give the speeds and the Debye temperature. Cahill's model gives the conductivity of a glass, and Slack's formula a rough one for the crystal, with no scattering calculated and the anharmonicity guessed from Poisson's ratio. In our test on 51 measured crystals, with r²SCAN's elastic constants, Slack's was typically off by a factor of 2.6, either way. The ground state's own program gives the stresses. Our own scripts fit the elastic constants to them, and apply the published formulas."}, "values": {"longitudinal_sound_speed_of_a_polycrystal_in_km/s": 4.3, "shear_sound_speed_of_a_polycrystal_in_km/s": 1.95, "Debye_mean_of_the_sound_speeds_in_km/s": 2.16, "highest_sound_speed_in_any_direction_in_km/s": 4.63, "lowest_sound_speed_in_any_direction_in_km/s": 1.38, "acoustic_impedance_of_a_polycrystal_in_MRayl": 48.5, "Debye_temperature_from_the_elastic_constants_in_K": 257, "least_lattice_thermal_conductivity_at_300_K_by_Cahill's_model_in_W/(m_K)": 0.68, "lattice_thermal_conductivity_at_300_K_by_Slack's_formula_in_W/(m_K)": null}, "structure": {"cell": {"a": 3.971}, "sites": [["Pd", "4a", 0, 0, 0]], "relaxed_in": "revPBE", "starting_structure": "a measured one from the Crystallography Open Database"}, "notes_on_the_results": {"notes": ["Sound, from the elastic constants by the DFT code's revPBE: in a polycrystal 4.30 km/s lengthwise and 1.95 in shear, from a bulk modulus of 151 GPa, a shear modulus of 43.0 GPa and a density of 11.29 g/cm³. Its acoustic impedance is 48.5 MRayl.", "The three waves' speeds in km/s are 3.99, 2.46 and 2.46 along a. Over all directions they range from 1.38 to 4.63.", "Debye temperature: 257 K, from a mean speed of 2.16 km/s, which is over the single crystal's directions and weights the slowest waves most.", "Cahill's model gives 0.68 W/(m K) at 300 K for the conductivity that its lattice would have as a glass, which is roughly the least that it could have.", "In revPBE it is a metal, whose electrons carry and scatter heat, so Slack's estimate is left out."]}, "run_times": {"this_calculation": ["revPBE relaxation in a fixed cell for the elastic constants, 2 runs (1 atom, 29×29×29 k-mesh, spin-polarised, 1 step): 8 to 20 s each on 16 vCPUs.", "revPBE relaxation in a fixed cell for the elastic constants (1 atom, 29×29×29 k-mesh, spin-polarised, 1 step): 6 s on 4 vCPUs (AMD EPYC).", "Together these used 7.9 vCPU-minutes."]}}